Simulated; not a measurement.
{"formula": "TiW", "space_group": "P2_1/m", "property": "orbital make-up of the electronic states", "method": {"name": "r²SCAN, with Löwdin's projections of the states", "program": "our DFT code", "known_error": "In our tests on 61 crystals, our DFT code and VASP agreed within 0.05 eV on a centre and 1 point on a share nine times in ten, but another choice of orbitals often changes a share by 10 to 60% of itself, and typically moves a centre by 0.1 eV, or by 0.3 for an early metal's d and 0.7 for a metal's p."}, "notes": ["Our DFT code projects the states on free atoms' orbitals, made orthogonal by Löwdin's method, and our own script averages over energy, so counts and shares are approximate.", "A shell's centre is the mean energy of the middle 80% of its filled states, over all its element's atoms, and its marks are the means around their 10% and 90% points. Its count includes its share of the bonds, so a formally empty shell has one too.", "Energies are from the Fermi level, and states are counted down to −17 eV. A shell may have gaps between its marks, so its centre is a mean and needn't be a level. Weight in a distant band can pull a mark far out, and the centre too.", "Densities of states are of both spins, and are converged to about 5%, except beside narrow peaks and in dips. Those at the Fermi level are averaged over about 0.1 eV, so beside a steep edge they take in its tail.", "The rest of the states lies in shells that aren't named, such as most elements' outer s, or in no orbital, as between the atoms. Most metals' empty p shells aren't projected on, so their neighbours' counts and shares take in part of that weight.", "These states are calculated without spin–orbit coupling, which would split W 5d."], "values": {"filled_shells": {"Ti 3d": {"electrons_per_atom": 2.9, "centre_eV": -1.31, "lower_mark_eV": -3.4, "upper_mark_eV": -0.2}, "W 5d": {"electrons_per_atom": 5.1, "centre_eV": -2.15, "lower_mark_eV": -3.9, "upper_mark_eV": -0.5}}, "states_at_the_fermi_level_per_eV_per_atom": 1.34, "mean_states_per_eV_per_atom_in_ranges_from_the_fermi_level": {"−1.5 to 0 eV": 1.32, "−0.3 to 0 eV": 1.39, "0 to 0.3 eV": 1.06, "0 to 1.5 eV": 0.67}, "shares_at_the_fermi_level_percent": {"Ti 3d": 55, "W 5d": 30, "the rest": 14}, "states_at_the_fermi_level_per_eV_per_atom_of_its_element": {"Ti 3d": 1.48, "W 5d": 0.81}}, "structure": {"cell": {"a": 6.361, "b": 4.499, "c": 6.935, "beta": 102.81}, "sites": [["Ti", "2e", 0.1194, 0.25, 0.0136], ["Ti", "2e", 0.2931, 0.25, 0.6654], ["Ti", "2e", 0.6348, 0.25, 0.0147], ["W", "2e", 0.4566, 0.25, 0.3341], ["W", "2e", 0.7888, 0.25, 0.6588], ["W", "2e", 0.9601, 0.25, 0.3371]], "relaxed_in": "r²SCAN", "starting_structure": "a calculated one from the Open Quantum Materials Database"}, "ground_state": {"method": "r²SCAN", "program": "our DFT code", "energy_above_hull_meV_per_atom": 79, "magnetic_order": "none"}, "notes_on_the_results": {"notes": ["Within 1.5 eV of the Fermi level the density of states, per eV and atom and averaged over about 0.1 eV, is highest (1.57) at −0.45 eV. It stays above half of that from −2.28 to +0.58 eV, which reaches beyond those 1.5 eV. Within 1.5 eV of the Fermi level it is lowest (0.35) at +1.10 eV.", "The remaining notes are on the crystal's structure and ground state.", "Another structure of this formula, one from OQMD in space group Cmmm, lies 33 meV per atom below the crystal."]}, "run_times": {"this_property": ["Our DFT code, r²SCAN single point with density of states (12 atoms, 288 k-points, 1,650-point k-mesh for the density of states): 40 s on 16 vCPUs (AMD EPYC)."]}}